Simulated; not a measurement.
{"formula": "LaTmS3", "space_group": "Pnma", "property": "Bader charges", "method": {"name": "r²SCAN, with Bader's analysis of the density", "program": "our DFT code", "known_error": "In our tests on ten compounds of lanthanides with 4f in the core, our DFT code's charge on the lanthanide was 0.03 to 0.08 e higher than VASP's, and no other element's differed by more."}, "notes": ["Sites are numbered by element in the order of the structure's list, and are given only where an element's atoms differ by 0.05 e or more.", "A Bader charge is not an oxidation state: in a salt it's usually smaller, and in an alloy it also counts how the atoms share the space.", "Our own script averages the atoms' charges, and gives any maximum of the density on a bond between two like atoms of a non-metal or metalloid to those atoms.", "The remaining notes are on the crystal's structure and ground state.", "Tm is calculated as trivalent, with its 4f electrons held in the core, so their moment and levels are left out. Its PAW file is pslibrary's, regenerated with an added f projector that was set by agreement with VASP.", "Tm's empty 4f level may really lie below the conduction band, and narrow the gap.", "The gap in r²SCAN is typically 20 to 30% too narrow, by our tests."], "structure": {"cell": {"a": 16.438, "b": 3.994, "c": 21.442}, "sites": [["La", "4c", 0.1573, 0.25, 0.2458], ["La", "4c", 0.1934, 0.25, 0.9202], ["La", "4c", 0.3295, 0.25, 0.0869], ["Tm", "4c", 0.0655, 0.25, 0.4205], ["Tm", "4c", 0.0953, 0.25, 0.7492], ["Tm", "4c", 0.4431, 0.25, 0.5687], ["S", "4c", 0.0422, 0.25, 0.5522], ["S", "4c", 0.1582, 0.25, 0.0624], ["S", "4c", 0.2082, 0.25, 0.4819], ["S", "4c", 0.2307, 0.25, 0.6786], ["S", "4c", 0.3242, 0.25, 0.3146], ["S", "4c", 0.3549, 0.25, 0.8516], ["S", "4c", 0.4415, 0.25, 0.4424], ["S", "4c", 0.4505, 0.25, 0.6921], ["S", "4c", 0.464, 0.25, 0.1825]], "relaxed_in": "r²SCAN", "starting_structure": "a measured one from the Crystallography Open Database"}, "values": {"mean_charges_e": {"La": 1.94, "Tm": 1.98, "S": -1.31}, "charges_of_unlike_sites_e": {"La1": 1.97, "La2": 1.93, "La3": 1.92, "S1": -1.3, "S2": -1.27, "S3": -1.28, "S4": -1.31, "S5": -1.33, "S6": -1.32, "S7": -1.34, "S8": -1.3, "S9": -1.3}, "mean_basin_volumes_Å3": {"La": 20.6, "Tm": 14.4, "S": 27.5}}, "ground_state": {"method": "r²SCAN", "program": "our DFT code", "energy_above_hull_meV_per_atom": 0, "magnetic_order_without_4f_moments": "none"}, "run_times": {"this_property": ["Our DFT code, r²SCAN single point with Bader charges (60 atoms, 32 k-points): 68 s on 16 vCPUs (Intel Xeon)."]}}